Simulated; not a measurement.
{"formula": "TlBr5", "space_group": "Cm", "property": "electric field gradients and quadrupole couplings", "method": {"name": "r²SCAN+rVV10", "program": "dft", "known_error": "In our tests on 74 crystals, 83 quadrupole couplings of various elements lay typically 10% from the measured ones, and within 25% four times in five, though small ones can be far off."}, "notes": ["The gradients are for atoms at rest. Vzz is the tensor's principal value of largest size. A coupling is the size of eQVzz/h, for the isotope's tabulated quadrupole moment Q (Stone, IAEA, INDC(NDS)-0833, 2021). A site's number counts its element's sites in the structure's order.", "Spin–orbit coupling is left out, which can move the gradients at and beside Tl. In our tests it moved some heavy elements' by next to nothing, and Bi's in Bi₂Se₃ by over half.", "We haven't compared a gradient at Tl with measurement, so the known error doesn't cover it.", "The remaining notes are on the crystal's structure and ground state.", "The gap of a halide in r²SCAN+rVV10 is typically 25 to 35% too narrow, by our tests."], "caution": "The crystal's structure or ground state is in some doubt; see the notes after the results.", "structure": {"cell": {"a": 8.118, "b": 6.378, "c": 8.971, "beta": 116.19}, "sites": [["Tl", "2a", 0, 0, 0], ["Br", "2a", -0.1457, 0, 0.3012], ["Br", "2a", 0.1779, 0, 0.4099], ["Br", "2a", 0.6111, 0, 0.6097], ["Br", "2a", 0.4422, 0, 0.1001], ["Br", "2a", 0.5248, 0, 0.8398]], "relaxed_in": "r²SCAN+rVV10", "starting_structure": "a calculated one from the Alexandria database"}, "values": {"sites": {"Tl": {"Vzz_1e21_V_per_m2": -2.38, "asymmetry": 0.2}, "Br1": {"Vzz_1e21_V_per_m2": 101, "asymmetry": 0.08, "Vzz_axis": "towards a neighbouring Br", "isotope": "79Br", "quadrupole_coupling_size_MHz": 751, "highest_NQR_line_MHz": 376}, "Br2": {"Vzz_1e21_V_per_m2": 96.3, "asymmetry": 0.1, "Vzz_axis": "towards a neighbouring Br", "isotope": "79Br", "quadrupole_coupling_size_MHz": 718, "highest_NQR_line_MHz": 360}, "Br3": {"Vzz_1e21_V_per_m2": 70.6, "asymmetry": 0.29, "Vzz_axis": "towards a neighbouring Br", "isotope": "79Br", "quadrupole_coupling_size_MHz": 527, "highest_NQR_line_MHz": 267}, "Br4": {"Vzz_1e21_V_per_m2": 26.4, "asymmetry": 0.54, "Vzz_axis": "towards a neighbouring Br", "isotope": "79Br", "quadrupole_coupling_size_MHz": 197, "highest_NQR_line_MHz": 103}, "Br5": {"Vzz_1e21_V_per_m2": 103, "asymmetry": 0.04, "Vzz_axis": "towards a neighbouring Br", "isotope": "79Br", "quadrupole_coupling_size_MHz": 771, "highest_NQR_line_MHz": 386}}}, "ground_state": {"method": "r²SCAN+rVV10", "program": "dft", "energy_above_hull_meV_per_atom": 84, "magnetic_order": "none"}, "notes_on_the_results": {"notes": ["By Löwdin's projections, Br1's p orbital along the axis of Vzz holds 1.11 electrons, and the two across it 1.95 each on average; Br2's p orbital along the axis of Vzz holds 1.13 electrons, and the two across it 1.95 each on average; Br5's p orbital along the axis of Vzz holds 1.09 electrons, and the two across it 1.92 each on average. These counts move charge from anions to cations, so they compare only between sites with like neighbours, and to about 0.03 electron. In our tests such counts followed large changes of a gradient, but not always those of about 10%.", "The remaining notes are on the crystal's structure and ground state.", "The crystal's relaxation moved far from the starting structure."]}, "run_times": {"this_property": ["r²SCAN+rVV10 single point with electric field gradients (6 atoms, 192 k-points): 60 s on 4 vCPUs (Intel Xeon).", "r²SCAN+rVV10 single point (6 atoms, 192 k-points): 22 s on 4 vCPUs (AMD EPYC).", "Together these used 5.5 vCPU-minutes."]}}